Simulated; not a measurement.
{"formula": "Tm", "space_group": "Fm-3m", "property": "plasma frequency and Fermi velocity", "method": {"name": "r²SCAN", "program": "Our DFT code and BoltzTraP2 26.3.1", "known_error": "In our tests on 28 metals, its plasma frequencies missed the measured ones by 13% in the median and were mostly too high, most of all in the magnets Fe and FeSn, at 1.7 and 2.6 times the measured."}, "notes": ["BoltzTraP2 interpolated the bands from 220 irreducible k-points. The sums over the Fermi surface are at 300 K, without spin–orbit coupling. The plasma frequency is Drude's, unscreened. All electrons are taken to have one mean free path λ, which isn't calculated. Correlations that make electrons heavier are left out.", "The remaining notes are on the crystal's structure and ground state.", "Tm is calculated as trivalent, with its 4f electrons held in the core, so their moment and levels are left out. Its PAW file is pslibrary's, regenerated with an added f projector that was set by agreement with VASP."], "structure": {"cell": {"a": 4.937}, "sites": [["Tm", "4a", 0, 0, 0]], "relaxed_in": "r²SCAN", "starting_structure": "a calculated one from the Materials Project"}, "values": {"plasma_frequency_eV": 4.39, "rms_fermi_velocity_1e5_m_per_s": 3.84, "resistivity_times_mean_free_path_1e-16_ohm_m2": 10.0}, "ground_state": {"method": "r²SCAN", "program": "our DFT code", "energy_above_hull_meV_per_atom": 77, "magnetic_order_without_4f_moments": "none"}, "notes_on_the_results": {"notes": ["On their own k-mesh, these sums have 1.50 states per eV and atom at the Fermi level.", "The remaining notes are on the crystal's structure and ground state.", "The crystal lies 77 meV per atom above another structure of this formula, a measured one (COD 1540058) in space group P6_3/mmc."]}, "run_times": {"this_property": ["Our DFT code, r²SCAN single point with band energies, 3 runs (1 atom, 11×11×11 k-mesh): from 2 s (bands at 84 k-points) to 5 s (bands at 320 k-points) on 4 vCPUs (AMD EPYC), summing to 10 s.", "BoltzTraP2, band interpolation and Boltzmann transport, 2 runs (1 atom, 2 bands): 6 s (84 irreducible k-points) and 6 s (220 irreducible k-points) on 4 vCPUs (AMD EPYC).", "Together these used 88 vCPU-seconds."]}}